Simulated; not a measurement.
{"film": "amorphous In–Zn oxide (In:Zn = 1:2)", "defect": "one H in an oxygen vacancy", "method": "Plane-wave PAW DFT in VASP 6.6.1, with the potentials In_d, Ga_d_GW, Zn, O and H, at 450 eV, in a periodic amorphous cell of about 72 metal atoms, made self-consistent at the one k-point (¼, ¼, ¼). Each run begins with a rough one in PBEsol, which in a charged cell gives a BRMIX warning, as it starts from neutral atoms. Every run is a single point at a structure that r²SCAN relaxed in our DFT code, in a cell that a learned potential had quenched. A defect's structure is a minimum from a search about one site. It needn't be the lowest there, nor its charge the stable one. The cell has one defect for about 100 O, and a uniform background cancels any charge. Its O are matched to the perfect film's by the least movement, which also names any vacant site, and a distance from the defect is from the nearest of that site and its H. r²SCAN and LAK are meta-GGAs, and HSE06 is a screened hybrid. A quadrupole coupling, as NMR sees it, is C_Q = eQV_zz/h, where V_zz is the largest principal value in size of the electric field gradient at the nucleus, with the atoms at rest and no spin. η is that tensor's asymmetry, from 0 to 1, and near 1 the sign of C_Q means little. Q is 2.85783 for ²H, −25.58 for ¹⁷O, 772 for ¹¹⁵In, 107 for ⁷¹Ga and 122 for ⁶⁷Zn, in mb (Pyykkö, Mol. Phys. 116, 1328, 2018), the last good to 8%. The cores are frozen, so their polarisation is left out. The atoms described are any H, any hydroxyl's O, the nearest metal to any H on metal and, where electrons are trapped, the nearby metal or pair of metals whose spheres gain most s electrons in r²SCAN. Beside an H, those must also match the metals that hold the electrons in our DFT code. If that leaves no O or no metal, the most changed one is added, which is that within 4 Å whose 1s level the defect moves most, up or down. In, Ga and Zn count as bonded to O within 2.65, 2.35 and 2.5 Å, and to H within 2.45, 2.2 and 2.25, and H to O within 1.3.", "film's_making": "The film is modelled by 7 cubic, periodic and stoichiometric cells of 156 atoms, with no surface and no hydrogen of their own. A learned potential cooled each from a melt, at 10 K/ps from 1,900 to 700 K, at no pressure. 1 more of this film's cells was dropped for beginning to crystallise. r²SCAN relaxed the cells to zero pressure, though a cube keeps a shear stress of about 1 GPa, and aged them: it put a vacancy (neutral, and +2) or a proton at each O, or a hydride beside each metal atom, relaxed, undid that and relaxed again, and kept any form that was over 0.04 eV lower with no O–O or metal–metal bond. A wider search can still find lower ones. A sputtered or ALD film isn't made so, and its structure may differ.", "known_errors": "Against PySCF's r²SCAN with all electrons in 11 small molecules, the gradients at In, Ga and Zn were on average 10 to 12% too small with the usual potentials, and 2 to 4% with semicore ones, which free the next s and p shells. With either they were about 4% too small at O, and 3% too large at H. In four cells of amorphous InGaZnO₄, semicore potentials raised In's by 10%, Ga's by 9% and Zn's by 4%. No value here is corrected for that. In five defects' cells with the usual potentials, a cutoff of 600 eV or four k-points moved an element's in r²SCAN by under 1% on average. No larger cell was tried, and no second code has repeated a film.", "lab_check": "Against seven measured couplings of Zn, Ga and O in crystalline oxides and hydroxides, r²SCAN's median miss was 20%, which misses our bar of 15%, LAK's 20% and HSE06's 18%. r²SCAN's were 20 to 26% too small at three Ga, 43% at the one Zn, and up to 17% too large at three O. With semicore potentials, which we tried afterwards, its median miss was 18%. We found none at In or H, or in a film.", "series": "Quadrupole couplings: single H atoms in oxygen vacancies in amorphous In–Zn oxide (In:Zn = 1:2)", "cell": {"name": "cell 2, site 96", "atoms_with_no_defect": "In24 Zn48 O84", "side_Å": 12.53, "film's_density_g/cm³": 6.17}, "charge": "−1", "hydrogen_is": "H on metal", "metals_about_the_vacant_site_in_the_perfect_film": "InZn2", "atoms_within_4_Å_of_the_defect_or_described_below,_by_their_numbers_in_this_cell,_xyz_in_Å": "the vacant site: 0.31 0.19 0.02; H 155: 0.00 0.00 0.00; Zn 41: -0.83 1.25 0.85; Zn 33: 0.61 -0.96 1.62; In 18: -0.12 -0.43 -2.01; O 134: 2.43 0.13 1.26; O 139: -1.32 -1.79 1.48; O 140: -0.04 2.04 -1.88; O 85: 0.64 2.58 1.20; O 118: -1.22 -2.24 -1.27; O 124: -1.32 0.69 2.60; O 109: 1.82 -2.43 1.07; In 3: 1.34 3.14 -0.70; O 152: -2.49 2.02 0.14; Zn 42: 3.58 0.53 -0.44; O 104: 1.37 -2.20 -2.16; O 92: -2.48 0.34 -2.56; In 10: 2.64 2.08 2.06; Zn 43: -3.27 -1.23 1.29; Zn 46: -2.95 -1.46 -1.82; Zn 56: 2.36 -2.94 -0.75; In 12: -1.21 -3.60 0.44; In 15: -2.13 2.42 -2.06; O 125: 3.42 2.46 -0.01; O 120: 0.49 -1.13 3.68; O 97: 3.53 0.21 -2.30; In 6: 0.34 -0.25 -4.79", "about_this_form": ["In r²SCAN this form's highest filled level lies over the conduction edge or within 0.3 eV of it, so in a larger cell the band may take its electrons.", "The perfect film here is a lower form of the cell, to which the search for this defect led.", "Its H is bonded as at charge +1, and metals nearby trap the two further electrons. Except in Ga-rich films with no In, such forms nearly always lie over their site's form at +1 in HSE06, even with the Fermi level at the conduction edge."], "nuclei": [{"nucleus": "²H of atom 155", "is": "an H on metal", "neighbours_(and_how_many_O_each_metal_has)": "Zn at 1.72 Å (3 O), Zn at 1.98 Å (4 O), In at 2.06 Å (4 O); nearest O at 2.67 and 2.74 Å", "C_Q_MHz": {"r²SCAN": -0.037, "LAK": -0.038, "HSE06": -0.039}, "η": {"r²SCAN": 1.0, "LAK": 1.0, "HSE06": 0.98}}, {"nucleus": "¹⁷O of atom 134", "is": "the most changed O within 4 Å", "neighbours_(and_how_many_O_each_metal_has)": "Zn at 2.09 Å (4 O), In at 2.10 Å (5 O), In at 2.12 Å (6 O), Zn at 2.16 Å (4 O)", "from_the_defect_Å": 2.45, "in_the_perfect_film": "Zn at 2.03 Å (4 O), In at 2.06 Å (5 O), In at 2.11 Å (6 O), Zn at 2.19 Å (5 O)", "moved_from_there_Å": 0.26, "in_the_perfect_film_in_r²SCAN": {"C_Q_MHz": 3.25, "η": 0.89}, "C_Q_MHz": {"r²SCAN": 1.48, "LAK": -1.38, "HSE06": -1.6}, "η": {"r²SCAN": 0.99, "LAK": 0.99, "HSE06": 0.94}}, {"nucleus": "⁶⁷Zn of atom 41", "is": "the nearest metal to an H on metal", "neighbours": "O at 1.90, 1.97 and 2.02 Å; H at 1.72 Å; nearest metal Zn at 2.75 Å", "from_the_defect_Å": 1.72, "in_the_perfect_film": "O at 1.89, 1.92, 1.99 and 2.05 Å; nearest metal Zn at 2.87 Å", "moved_from_there_Å": 0.18, "in_the_perfect_film_in_r²SCAN": {"C_Q_MHz": 16.9, "η": 0.97}, "C_Q_MHz": {"r²SCAN": 11.1, "LAK": 11.1, "HSE06": 11.4}, "η": {"r²SCAN": 0.39, "LAK": 0.38, "HSE06": 0.39}}, {"nucleus": "¹¹⁵In of atom 18", "is": "a metal with a share of the trapped electrons", "neighbours": "O at 2.24, 2.32, 2.48 and 2.54 Å; H at 2.06 Å; nearest metal In at 2.82 Å", "from_the_defect_Å": 2.06, "in_the_perfect_film": "O at 2.00, 2.08, 2.23, 2.25 and 2.25 Å; nearest metal Zn at 2.93 Å", "moved_from_there_Å": 0.36, "s_electrons_gained_in_r²SCAN": 0.17, "in_the_perfect_film_in_r²SCAN": {"C_Q_MHz": -237, "η": 0.47}, "C_Q_MHz": {"r²SCAN": -263, "LAK": -275, "HSE06": -278}, "η": {"r²SCAN": 0.79, "LAK": 0.73, "HSE06": 0.78}}, {"nucleus": "¹¹⁵In of atom 6", "is": "a metal with a share of the trapped electrons", "neighbours": "O at 2.08, 2.13, 2.20 and 2.26 Å; nearest metal In at 2.82 Å", "from_the_defect_Å": 4.81, "in_the_perfect_film": "O at 2.06, 2.08, 2.12, 2.15 and 2.21 Å; nearest metal Zn at 3.12 Å", "moved_from_there_Å": 0.29, "s_electrons_gained_in_r²SCAN": 0.08, "in_the_perfect_film_in_r²SCAN": {"C_Q_MHz": 244, "η": 0.78}, "C_Q_MHz": {"r²SCAN": 237, "LAK": 243, "HSE06": 254}, "η": {"r²SCAN": 0.88, "LAK": 0.75, "HSE06": 0.83}}], "other_atoms_within_4_Å": {"columns": "the atom (and its neighbours), its distance from the defect in Å, C_Q in MHz in the perfect film in r²SCAN, the same here in r²SCAN, LAK and HSE06, and η here in r²SCAN", "rows": ["Zn 33 (4 O and 1 H, was 5 O) 1.98 -16.7 -10.0 -10.2 -10.2 0.36", "O 139 (In2Zn2) 2.67 2.70 2.13 2.00 2.15 0.32", "O 140 (In4) 2.68 2.26 2.38 2.26 2.48 0.91", "O 85 (In3Zn) 2.69 3.34 2.84 2.69 2.97 0.47", "O 118 (In2Zn2) 2.85 3.35 -4.00 -3.82 -4.22 0.82", "O 124 (Zn3, was InZn3) 3.00 2.85 3.91 3.74 4.01 0.24", "O 109 (InZn3) 3.20 -1.95 -1.46 -1.39 -1.45 0.58", "In 3 (5 O) 3.21 271 316 313 331 0.31", "O 152 (InZn3) 3.21 -2.68 -2.48 -2.40 -2.52 0.44", "Zn 42 (4 O) 3.32 25.8 25.8 26.2 26.2 0.61", "O 104 (InZn3, was In2Zn2) 3.37 -4.92 2.14 -1.98 2.13 0.89", "O 92 (In2Zn2) 3.58 5.17 4.87 4.61 5.14 0.42", "In 10 (6 O) 3.62 121 122 120 129 0.29", "Zn 43 (4 O) 3.73 32.9 30.8 31.4 31.2 0.76", "Zn 46 (4 O) 3.77 20.7 18.2 18.5 18.4 0.61", "Zn 56 (3 O) 3.81 48.7 50.3 51.3 51.3 0.45", "In 12 (5 O) 3.83 -211 181 180 191 0.52", "In 15 (6 O) 3.83 -152 126 126 134 0.70", "O 125 (In2Zn2) 3.85 -3.06 -2.89 -2.80 -2.97 0.82", "O 120 (InZn3) 3.88 -1.54 -1.75 -1.64 -1.75 0.28", "O 97 (InZn2) 3.97 4.13 4.26 3.98 4.47 0.68"]}, "run_times": ["r²SCAN ground state, with core levels and field gradients, in VASP, 2 runs (156 atoms): 745 to 752 s each on 16 vCPUs (Intel Xeon).", "LAK ground state, with core levels and field gradients, in VASP (156 atoms): 875 s on 16 vCPUs (AMD EPYC).", "HSE06 ground state, with core levels and field gradients, in VASP (156 atoms): 1,851 s on 16 vCPUs (AMD EPYC)."]}